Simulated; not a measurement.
{"material": "PbSnO₃/KTa₀.₇₅Sb₀.₂₅O₃ on NdScO₃(001)", "family": "junctions of perovskite oxides", "design": {"substrate": "NdScO3", "face": "001", "first": "PbSnO3", "second": "KTa0.75Sb0.25O3"}, "junction": "PbSnO₃/KTa₀.₇₅Sb₀.₂₅O₃ on NdScO₃(001)", "structure": "perovskite", "substrate": "NdScO₃", "face": "(001)", "method": {"program": "dft", "version": "0.2.0 for most permittivities and relaxations of superlattices", "settings": "PAW at 520 eV. Each layer is relaxed in r²SCAN as a strained bulk crystal. Its band edges are those of a dielectric-dependent hybrid, which is PBE0 with its share of exact exchange set once to the inverse of the layer's electronic permittivity in r²SCAN. r²SCAN adds the shifts from a finer k-mesh and from spin–orbit coupling. The potentials at the atoms of an r²SCAN superlattice line up the two layers, whose middles are held while the interfaces relax, and the barriers are the mean of its two interfaces'."}, "check_against_measurements": {"summary": "The barrier for holes was compared with five measured junctions (Schafranek et al., 2011; Treske et al., 2015; Baniecki et al., 2017; Kim et al., 2019; Hoffmann et al., 2026), which are too few for a verdict. Two of the five are photoemission values that their authors think 0.3 and 0.4 eV too small, and two more junctions were left out since laboratories disagree. Its mean error was 0.58 eV in a value, more than the measured values' mean size of 0.34 eV, and 0.43 eV in a change between two junctions, which beats predicting no change (0.73 eV) only through one of the five. Two barriers calculated as 1.1 eV were measured as 0.16 and 0.30 eV, and one calculated as −0.54 eV as 0.15 eV. HSE06, which hadn't been chosen beforehand, did better on the same five, with 0.37 eV in a value and 0.16 eV in a change. The barrier for electrons did worse than predicting no change, with a mean error of 1.2 eV on six junctions, whose values were derived from valence offsets and gaps, or from tunnelling fits that their authors call underestimates (Kim et al., 2017 and 2019; Cho et al., 2021). Alloys and the gaps are unchecked.", "properties": {"barrier for holes": {"bar": "missed, with too few cases, an error in a change of 0.43 eV, against a bar of 0.35 and 0.73 for predicting no change, and an error in a value of 0.58 eV, against a bar of 0.17", "least_change_taken_as_resolved": "0.75 eV"}}, "failed": {"barrier for electrons": "an error in a change of 0.83 eV, against a bar of 0.13 and 0.27 for predicting no change"}}, "warnings": "An alloy is one small ordered cell, the interfaces are undoped, and the atoms don't vibrate. Whether a layer could be grown, or would relax its strain, separate or take another structure, is untested. Each bulk layer keeps a centre of inversion, so a ferroelectric is calculated unpolarised. The superlattice's free planes can polarise. In five junctions with a titanate, barring their moves in the plane changed the r²SCAN line-up by up to 0.05 eV. Relaxed in the DFT code's r²SCAN, eleven alloys' lattice constants lay from 0.1% below to 0.8% above the interpolated ones, so an alloy's strains can be out by that much. Two B cations in equal amounts are in rock-salt order, whose gap may be far from a random alloy's. The layers share an AO plane at one interface and a BO₂ plane at the other, and the barriers are the mean of the two. Those planes leave no charge even where the cations' valences differ, so any electron gas is left out.", "definitions": "The barrier for electrons is the second layer's conduction edge less the first's, and that for holes is the first's valence edge less the second's. Of the four methods, the last is the result, and the only one that the check against measurements speaks of. The substrate only sets the lattice in the plane. Strain is positive under tension, against a lattice that in an alloy is interpolated linearly between calculated ones.", "barriers_from_the_first_layer_into_the_second_eV": {"r²SCAN": {"electrons": -0.034, "holes": 0.428}, "HSE06": {"electrons": 0.065, "holes": 0.6}, "dielectric-dependent hybrid": {"electrons": 0.208, "holes": 0.788}, "that hybrid with spin–orbit coupling": {"electrons": 0.197, "holes": 0.779}}, "calculated_alignment": "straddling (type I)", "layers": [{"material": "PbSnO₃", "is_an_ordered_model_of_an_alloy": false, "strains_along_the_cell_vectors_in_the_plane_percent": [-1.32, -1.32], "principal_strains_in_the_plane_percent": [-1.32, -1.32], "strain_along_the_growth_percent": 1.44, "mean_bonds_A": {"Sn–O": 2.061}, "mean_B_O_B_angles_degrees": {"in the plane": 158.2, "across the plane": 162.3}, "electronic_permittivity_r2scan": 5.58, "share_of_exact_exchange": 0.179, "orbitals_of_the_edges_r2scan": {"valence": {"O 2p": 0.748, "Pb 6s": 0.24}, "conduction": {"O 2s": 0.127, "O 2p": 0.255, "Sn 5s": 0.565, "Pb 6s": 0.045, "Pb 6p": 0.008}}, "gap_eV": {"r²SCAN": 2.251, "HSE06": 2.937, "dielectric-dependent hybrid": 3.081, "that hybrid with spin–orbit coupling": 3.064}, "structure_before_relaxing_A": {"symbols": ["O", "O", "O", "O", "O", "O", "O", "O", "O", "O", "O", "O", "Sn", "Sn", "Sn", "Sn", "Pb", "Pb", "Pb", "Pb"], "cell": [[5.683, 0.0, 0.0], [0.0, 5.683, 0.0], [0.0, 0.0, 8.209173]], "positions": [[1.278675, 1.562825, -0.205241], [4.120175, 1.278675, 0.205241], [1.562825, 4.404325, -0.205241], [4.404325, 4.120175, 0.205241], [0.284134, 0.0, 2.052293], [2.557366, 2.8415, 2.052293], [1.278675, 1.562825, 4.309827], [4.120175, 1.278675, 3.899346], [1.562825, 4.404325, 4.309827], [4.404325, 4.120175, 3.899346], [-0.284134, 0.0, 6.15688], [3.125634, 2.8415, 6.15688], [0.0, 0.0, 0.0], [2.8415, 2.8415, 0.0], [0.0, 0.0, 4.104587], [2.8415, 2.8415, 4.104587], [2.8415, 0.0, 2.052293], [0.0, 2.8415, 2.052293], [2.8415, 0.0, 6.15688], [0.0, 2.8415, 6.15688]]}, "structure_after_relaxing_A": {"symbols": ["O", "O", "O", "O", "O", "O", "O", "O", "O", "O", "O", "O", "Sn", "Sn", "Sn", "Sn", "Pb", "Pb", "Pb", "Pb"], "cell": [[5.683, 0.0, 0.0], [0.0, 5.683, 0.0], [0.0, 0.0, 8.261364]], "positions": [[1.190998, 1.647123, 8.047101], [4.032498, 1.194377, 0.214262], [1.650502, 4.488623, 8.047101], [4.492002, 4.035877, 0.214262], [0.318459, 0.04026, 2.065341], [2.523041, 2.88176, 2.065341], [1.190998, 1.647123, 4.344944], [4.032498, 1.194377, 3.916419], [1.650502, 4.488623, 4.344944], [4.492002, 4.035877, 3.916419], [5.364541, -0.04026, 6.196023], [3.159959, 2.80124, 6.196023], [-0.0, -0.0, -0.0], [2.8415, 2.8415, -0.0], [-0.0, -0.0, 4.130682], [2.8415, 2.8415, 4.130682], [2.832692, -0.100907, 2.065341], [0.008808, 2.740593, 2.065341], [2.850308, 0.100907, 6.196023], [-0.008808, 2.942407, 6.196023]]}}, {"material": "KTa₀.₇₅Sb₀.₂₅O₃", "is_an_ordered_model_of_an_alloy": true, "strains_along_the_cell_vectors_in_the_plane_percent": [0.87, 0.87], "principal_strains_in_the_plane_percent": [0.87, 0.87], "strain_along_the_growth_percent": -0.36, "mean_bonds_A": {"Ta–O": 2.0, "Sb–O": 2.003}, "mean_B_O_B_angles_degrees": {"in the plane": 180.0, "across the plane": 180.0}, "electronic_permittivity_r2scan": 4.56, "share_of_exact_exchange": 0.219, "orbitals_of_the_edges_r2scan": {"valence": {"O 2p": 1.0}, "conduction": {"Ta 5d": 1.0}}, "gap_eV": {"r²SCAN": 2.645, "HSE06": 3.602, "dielectric-dependent hybrid": 4.077, "that hybrid with spin–orbit coupling": 4.04}, "structure_before_relaxing_A": {"symbols": ["O", "O", "O", "O", "O", "O", "O", "O", "O", "O", "O", "O", "Ta", "Ta", "Ta", "Sb", "K", "K", "K", "K"], "cell": [[5.683, 0.0, 0.0], [0.0, 5.683, 0.0], [0.0, 0.0, 7.925713]], "positions": [[1.278675, 1.562825, -0.19816], [4.120175, 1.278675, 0.19816], [1.562825, 4.404325, -0.19816], [4.404325, 4.120175, 0.19816], [0.284126, 0.0, 1.981428], [2.557374, 2.8415, 1.981428], [1.278675, 1.562825, 4.161016], [4.120175, 1.278675, 3.764697], [1.562825, 4.404325, 4.161016], [4.404325, 4.120175, 3.764697], [-0.284126, 0.0, 5.944285], [3.125626, 2.8415, 5.944285], [0.0, 0.0, 0.0], [2.8415, 2.8415, 0.0], [0.0, 0.0, 3.962856], [2.8415, 2.8415, 3.962856], [2.8415, 0.0, 1.981428], [0.0, 2.8415, 1.981428], [2.8415, 0.0, 5.944285], [0.0, 2.8415, 5.944285]]}, "structure_after_relaxing_A": {"symbols": ["O", "O", "O", "O", "O", "O", "O", "O", "O", "O", "O", "O", "Ta", "Ta", "Ta", "Sb", "K", "K", "K", "K"], "cell": [[5.683, 0.0, 0.0], [0.0, 5.683, 0.0], [6e-06, -5e-06, 7.938093]], "positions": [[1.420982, 1.421013, 7.937876], [4.26198, 1.420954, 0.000198], [1.421026, 4.262041, 7.937895], [4.262025, 4.261982, 0.000217], [0.000317, 2.5e-05, 1.984097], [2.841196, 2.841521, 1.983723], [1.418835, 1.418736, 3.969271], [4.264276, 1.418849, 3.968846], [1.41873, 4.264146, 3.969247], [4.264171, 4.264259, 3.968821], [5.682689, -3e-05, 5.953996], [2.841811, 2.841474, 5.954369], [-0.0, -0.0, -0.0], [2.8415, 2.8415, -0.0], [3e-06, -2e-06, 3.969046], [2.841503, 2.841498, 3.969046], [2.841522, 2.3e-05, 1.982499], [-2.8e-05, 2.841471, 1.982495], [2.841484, -2.8e-05, 5.955594], [3.5e-05, 2.841524, 5.955597]]}}], "superlattice": {"thicknesses_A": {"KTa₀.₇₅Sb₀.₂₅O₃": 21.8, "PbSnO₃": 26.8}, "atoms_held": [1, 3, 6, 8, 11, 14, 17, 20, 23, 26, 29, 31, 34, 36, 39, 42, 45, 48, 51, 53, 56, 59, 63, 66, 70, 73, 76, 79, 82, 85, 89, 92, 95, 98, 102, 105, 108, 111, 115, 118], "structure_before_relaxing_A": {"symbols": ["O", "O", "O", "O", "O", "O", "O", "O", "O", "O", "O", "O", "O", "O", "O", "O", "O", "O", "O", "O", "O", "O", "O", "O", "O", "O", "O", "O", "O", "O", "O", "O", "O", "Ta", "Ta", "Ta", "Ta", "Ta", "Ta", "Ta", "Ta", "Sb", "Sb", "Sb", "K", "K", "K", "K", "K", "K", "K", "K", "K", "K", "K", "O", "O", "O", "O", "O", "O", "O", "O", "O", "O", "O", "O", "O", "O", "O", "O", "O", "O", "O", "O", "O", "O", "O", "O", "O", "O", "O", "O", "O", "O", "O", "O", "O", "O", "O", "O", "O", "O", "O", "Sn", "Sn", "Sn", "Sn", "Sn", "Sn", "Sn", "Sn", "Sn", "Sn", "Sn", "Sn", "Sn", "Pb", "Pb", "Pb", "Pb", "Pb", "Pb", "Pb", "Pb", "Pb", "Pb", "Pb", "Pb", "Pb"], "cell": [[5.683, 0.0, 0.0], [0.0, 5.683, 0.0], [1.6e-05, -1.4e-05, 48.679189]], "positions": [[1.420992, 1.421004, 48.678972], [1.420982, 1.421013, 7.937876], [1.420988, 1.421008, 15.875969], [4.261986, 1.420949, 7.938291], [4.261992, 1.420944, 15.876384], [1.421036, 4.262032, 48.678991], [1.421026, 4.262041, 7.937895], [1.421032, 4.262036, 15.875988], [4.262031, 4.261977, 7.93831], [4.262037, 4.261972, 15.876403], [0.000317, 2.5e-05, 1.984097], [0.000323, 2e-05, 9.92219], [0.000329, 1.5e-05, 17.860283], [2.841196, 2.841521, 1.983723], [2.841202, 2.841516, 9.921816], [2.841208, 2.841511, 17.859909], [1.418835, 1.418736, 3.969271], [1.418841, 1.418731, 11.907364], [1.418847, 1.418726, 19.845457], [4.264276, 1.418849, 3.968846], [4.264282, 1.418844, 11.906939], [4.264288, 1.418839, 19.845032], [1.41873, 4.264146, 3.969247], [1.418736, 4.264141, 11.90734], [1.418742, 4.264136, 19.845433], [4.264171, 4.264259, 3.968821], [4.264177, 4.264254, 11.906914], [4.264183, 4.264249, 19.845007], [5.682689, 5.68297, 5.953996], [5.682695, 5.682965, 13.892089], [2.841811, 2.841474, 5.954369], [2.841817, 2.841469, 13.892462], [2.841823, 2.841464, 21.830555], [-0.0, -0.0, 0.0], [6e-06, 5.682995, 7.938093], [1.2e-05, 5.68299, 15.876186], [2.841506, 2.841495, 7.938093], [2.841512, 2.84149, 15.876186], [3e-06, 5.682998, 3.969046], [9e-06, 5.682993, 11.907139], [1.5e-05, 5.682988, 19.845232], [2.841503, 2.841498, 3.969046], [2.841509, 2.841493, 11.907139], [2.841515, 2.841488, 19.845232], [2.841522, 2.3e-05, 1.982499], [2.841528, 1.8e-05, 9.920592], [2.841534, 1.3e-05, 17.858685], [5.682972, 2.841471, 1.982495], [5.682978, 2.841466, 9.920588], [5.682984, 2.841461, 17.858681], [2.841484, 5.682972, 5.955594], [2.84149, 5.682967, 13.893687], [3.5e-05, 2.841524, 5.955597], [4.1e-05, 2.841519, 13.89369], [4.7e-05, 2.841514, 21.831783], [1.191014, 1.647109, 23.680834], [1.191014, 1.647109, 31.942198], [1.191014, 1.647109, 40.203562], [4.032515, 1.194363, 24.109359], [4.032515, 1.194363, 32.370723], [4.032515, 1.194363, 40.632087], [4.032498, 1.194377, 0.214262], [1.650518, 4.488609, 23.680834], [1.650518, 4.488609, 31.942198], [1.650518, 4.488609, 40.203562], [4.492018, 4.035863, 24.109359], [4.492018, 4.035863, 32.370723], [4.492018, 4.035863, 40.632087], [4.492002, 4.035877, 0.214262], [0.318475, 0.040246, 25.960438], [0.318475, 0.040246, 34.221802], [0.318475, 0.040246, 42.483166], [2.523057, 2.881746, 25.960438], [2.523058, 2.881746, 34.221802], [2.523057, 2.881746, 42.483166], [1.191014, 1.647109, 28.240041], [1.191014, 1.647109, 36.501405], [1.191014, 1.647109, 44.762769], [4.032515, 1.194363, 27.811516], [4.032515, 1.194363, 36.07288], [4.032515, 1.194363, 44.334244], [1.650518, 4.488609, 28.240041], [1.650518, 4.488609, 36.501405], [1.650518, 4.488609, 44.762769], [4.492018, 4.035863, 27.811516], [4.492018, 4.035863, 36.07288], [4.492018, 4.035863, 44.334244], [5.364558, 5.642726, 21.829756], [5.364558, 5.642726, 30.09112], [5.364558, 5.642726, 38.352484], [5.364558, 5.642726, 46.613848], [3.159976, 2.801226, 30.09112], [3.159975, 2.801226, 38.352484], [3.159976, 2.801226, 46.613848], [1.6e-05, 5.682986, 23.895097], [1.6e-05, 5.682986, 32.156461], [1.6e-05, 5.682986, 40.417825], [2.841516, 2.841486, 23.895097], [2.841516, 2.841486, 32.156461], [2.841516, 2.841486, 40.417825], [2.8415, 2.8415, 0.0], [1.6e-05, 5.682986, 28.025779], [1.6e-05, 5.682986, 36.287143], [1.6e-05, 5.682986, 44.548507], [2.841516, 2.841486, 28.025779], [2.841516, 2.841486, 36.287143], [2.841516, 2.841486, 44.548507], [2.832709, 5.582079, 25.960438], [2.832709, 5.582079, 34.221802], [2.832709, 5.582079, 42.483166], [0.008824, 2.740579, 25.960438], [0.008824, 2.740579, 34.221802], [0.008824, 2.740579, 42.483166], [2.850324, 0.100893, 21.829756], [2.850324, 0.100893, 30.09112], [2.850324, 0.100893, 38.352484], [2.850324, 0.100893, 46.613848], [5.674209, 2.942393, 30.09112], [5.674209, 2.942393, 38.352484], [5.674208, 2.942393, 46.613848]]}, "structure_after_relaxing_A": {"symbols": ["O", "O", "O", "O", "O", "O", "O", "O", "O", "O", "O", "O", "O", "O", "O", "O", "O", "O", "O", "O", "O", "O", "O", "O", "O", "O", "O", "O", "O", "O", "O", "O", "O", "Ta", "Ta", "Ta", "Ta", "Ta", "Ta", "Ta", "Ta", "Sb", "Sb", "Sb", "K", "K", "K", "K", "K", "K", "K", "K", "K", "K", "K", "O", "O", "O", "O", "O", "O", "O", "O", "O", "O", "O", "O", "O", "O", "O", "O", "O", "O", "O", "O", "O", "O", "O", "O", "O", "O", "O", "O", "O", "O", "O", "O", "O", "O", "O", "O", "O", "O", "O", "Sn", "Sn", "Sn", "Sn", "Sn", "Sn", "Sn", "Sn", "Sn", "Sn", "Sn", "Sn", "Sn", "Pb", "Pb", "Pb", "Pb", "Pb", "Pb", "Pb", "Pb", "Pb", "Pb", "Pb", "Pb", "Pb"], "cell": [[5.683, 0.0, 0.0], [0.0, 5.683, 0.0], [1.6e-05, -1.4e-05, 48.679189]], "positions": [[1.422676, 1.373659, 48.525374], [1.420982, 1.421013, 7.937876], [1.417425, 1.418841, 15.869896], [4.261986, 1.420949, 7.938291], [4.258756, 1.419179, 15.8798], [1.384209, 4.282846, 48.512882], [1.421026, 4.262041, 7.937895], [1.418411, 4.259008, 15.867165], [4.262031, 4.261977, 7.93831], [4.258036, 4.258393, 15.877834], [0.047064, -0.00282, 1.962941], [0.000323, 2e-05, 9.92219], [0.018191, -0.006401, 17.855932], [2.7897, 2.850308, 2.026187], [2.841202, 2.841516, 9.921816], [2.821892, 2.844264, 17.857128], [1.412548, 1.416167, 3.99562], [1.418841, 1.418731, 11.907364], [1.435867, 1.404127, 19.865643], [4.269039, 1.416182, 3.964398], [4.264282, 1.418844, 11.906939], [4.271371, 1.41926, 19.792893], [1.412941, 4.272722, 3.999961], [1.418736, 4.264141, 11.90734], [1.428117, 4.268279, 19.87199], [4.269094, 4.272497, 3.967982], [4.264177, 4.264254, 11.906914], [4.261841, 4.268887, 19.808964], [5.675414, 5.685256, 5.9592], [5.682695, 5.682965, 13.892089], [2.849134, 2.842023, 5.956106], [2.841817, 2.841469, 13.892462], [2.922503, 2.771244, 21.792626], [-0.009195, 0.008237, 0.010477], [6e-06, 5.682995, 7.938093], [0.010182, 5.691351, 15.874815], [2.841506, 2.841495, 7.938093], [2.849212, 2.850471, 15.870202], [0.00624, 5.685238, 3.983936], [9e-06, 5.682993, 11.907139], [-0.021819, 5.683078, 19.846973], [2.839817, 2.844567, 3.967554], [2.841509, 2.841493, 11.907139], [2.844054, 2.848577, 19.834884], [2.844846, 0.005606, 1.983287], [2.841528, 1.8e-05, 9.920592], [2.835515, 0.003241, 17.848137], [5.67903, 2.848045, 1.98488], [5.682978, 2.841466, 9.920588], [5.68815, 2.842573, 17.850046], [2.844423, 5.684542, 5.956628], [2.84149, 5.682967, 13.893687], [-0.001567, 2.842492, 5.956625], [4.1e-05, 2.841519, 13.89369], [0.005289, 2.859131, 21.854444], [1.294337, 1.542682, 23.796115], [1.191014, 1.647109, 31.942198], [1.186462, 1.652133, 40.22871], [4.037411, 1.182623, 23.96731], [4.032515, 1.194363, 32.370723], [4.028627, 1.191049, 40.61806], [4.321293, 1.423265, -0.007571], [1.664168, 4.483369, 23.753804], [1.650518, 4.488609, 31.942198], [1.654473, 4.493433, 40.221039], [4.465192, 4.049826, 24.049833], [4.492018, 4.035863, 32.370723], [4.496463, 4.030988, 40.613988], [4.276661, 4.31304, -0.031171], [0.266535, -0.142089, 25.964383], [0.318475, 0.040246, 34.221802], [0.293452, 0.047053, 42.485051], [2.586898, 2.957394, 25.96739], [2.523058, 2.881746, 34.221802], [2.547385, 2.894518, 42.483932], [1.18174, 1.659355, 28.186218], [1.191014, 1.647109, 36.501405], [1.148273, 1.683789, 44.696875], [4.019517, 1.179809, 27.833397], [4.032515, 1.194363, 36.07288], [3.997151, 1.14674, 44.403724], [1.662558, 4.500573, 28.229608], [1.650518, 4.488609, 36.501405], [1.701545, 4.531721, 44.70961], [4.527326, 4.003032, 27.860233], [4.492018, 4.035863, 36.07288], [4.537703, 3.982837, 44.434244], [5.621805, 5.681582, 21.806147], [5.37263, 5.642285, 30.092606], [5.364558, 5.642726, 38.352484], [5.515055, 5.690731, 46.618671], [3.150965, 2.795664, 30.093463], [3.159975, 2.801226, 38.352484], [3.073331, 2.767153, 46.597583], [-0.00161, 5.674329, 23.891816], [1.6e-05, 5.682986, 32.156461], [-0.006994, 5.680109, 40.41504], [2.841877, 2.838308, 23.894397], [2.841516, 2.841486, 32.156461], [2.848561, 2.841131, 40.414155], [2.841396, 2.85135, -0.003088], [-0.00775, 5.694912, 28.027326], [1.6e-05, 5.682986, 36.287143], [0.006332, 5.670208, 44.555266], [2.84786, 2.839765, 28.028922], [2.841516, 2.841486, 36.287143], [2.833783, 2.832862, 44.548647], [2.769168, 5.577023, 25.926666], [2.832709, 5.582079, 34.221802], [2.807065, 5.569604, 42.485696], [0.006798, 2.886024, 25.962737], [0.008824, 2.740579, 34.221802], [0.032236, 2.716925, 42.48689], [2.774401, 0.107635, 21.978058], [2.852597, 0.104796, 30.088156], [2.850324, 0.100893, 38.352484], [2.869446, 0.069149, 46.628684], [5.669464, 2.950678, 30.081635], [5.674209, 2.942393, 38.352484], [5.614146, 2.870741, 46.624652]]}}, "run_times": ["r²SCAN relaxation of a strained layer in the DFT code, 4 runs (20 atoms): 26 to 42 s each on 16 vCPUs (AMD EPYC, Intel Xeon).", "r²SCAN bands and permittivity of a strained layer in the DFT code, 2 runs (20 atoms): 85 to 288 s each on 16 vCPUs (AMD EPYC, Intel Xeon).", "r²SCAN, HSE06, dielectric-dependent hybrid and spin–orbit levels of a strained layer in the DFT code, 2 runs (20 atoms): 102 to 225 s each on 16 vCPUs (AMD EPYC, Intel Xeon).", "r²SCAN relaxation of the superlattice (120 atoms): 466 s on 16 vCPUs (Intel Xeon)."]}